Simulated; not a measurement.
{"formula": "Ti2Te", "space_group": "I4/mmm", "property": "Bader charges", "method": {"name": "r²SCAN, with Bader's analysis of the density", "program": "our DFT code", "known_error": "In our tests on over 100 crystals, our DFT code's and VASP's mean charges of an element differed by 0.01 e in the median, and by about 0.3 e at most, in perchlorates, where our DFT code's match a calculation with all the electrons."}, "notes": ["A Bader charge is not an oxidation state: in a salt it's usually smaller, and in an alloy it also counts how the atoms share the space.", "Our own script averages the atoms' charges, and gives any maximum of the density on a bond between two like atoms of a non-metal or metalloid to those atoms.", "Electrons between the atoms, as in an electride, count as an atom's unless the density has a maximum there.", "The values leave out spin–orbit coupling."], "caution": "The crystal's structure or ground state is in some doubt; see the notes after the results.", "values": {"mean_charges_e": {"Ti": 0.65, "Te": -1.29}, "mean_basin_volumes_Å3": {"Ti": 14.0, "Te": 26.7}}, "structure": {"cell": {"a": 3.535, "c": 8.757}, "sites": [["Ti", "4e", 0, 0, 0.3316], ["Te", "2a", 0, 0, 0]], "relaxed_in": "r²SCAN", "starting_structure": "a calculated one from the Open Quantum Materials Database"}, "ground_state": {"method": "r²SCAN", "program": "our DFT code", "energy_above_hull_meV_per_atom": 139, "magnetic_order": "none"}, "notes_on_the_results": {"notes": ["The remaining notes are on the crystal's structure and ground state.", "Another structure of this formula, one built by analogy with a form of Hf₂Te, in space group C2/m, lies 105 meV per atom below the crystal."]}, "run_times": {"this_property": ["Our DFT code, r²SCAN single point with Bader charges (3 atoms, 4,000 k-points): 11 s on 4 vCPUs (AMD EPYC)."]}}